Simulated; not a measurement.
{"series": "On amorphous HfO₂ with 6.7 F per nm², M(CH₃)₃ hands one CH₃ to one Hf atom, and leaves with one of the surface's halogen atoms", "what_changes": "the central atom M", "about": "These values are gathered from the members' own records, and the series may have further members that aren't given here. A pair of members is compared in the methods that have both. The methods disagree on it if two put it in opposite orders, each by more than any stated margin, and it's otherwise too close to tell if one is within that margin. Signs are counted likewise. A percentage is null where the mean size is within the margin. Agreement between methods doesn't show that they're right.", "quantities": [{"quantity": "the barrier from the lowest earlier minimum on the surface to the saddle, in eV", "methods_and_checks": ["A model of a step in thermal atomic layer etching. Materials and reagents are varied systematically, so this pair needn't be a known or workable etch. A star marks what is bound to the surface. Each gas is the one written molecule, though some would condense or form dimers, as those of Al and Ga do strongly. Plane-wave PAW DFT on slabs in the DFT code, with no zero-point terms. A learned potential proposed the structures, r²SCAN+rVV10 converged them, and any other method is a single point on those. This sort missed our check against the temperatures at which chlorosilanes begin to exchange Cl for F on fluoride powders, which tests only an order. Over 14 cases, the path's highest point over the free reagent in r²SCAN+rVV10 put 16 of 22 like pairs (73%) in the measured order, where the mark was 75% and chance gives 50%. No other reagent or sort of surface was tested. Si(CH₃)₄, which doesn't react, lay above SiCl₄ on 5 of the 5 fluorides that have both values, where the mark was 5 of 6. No single step's measured barrier was found. RPBE has no dispersion term, so can put a state that dispersion binds, as it does a large adsorbed molecule, far too high. The methods' agreement is therefore also counted without it. A search with twice the effort and another seed led DFT to a highest saddle or a product over 0.1 eV lower in 8 of 28 repeated cases (by up to 1.19 eV), and to another sort of outcome in 3. On bare oxides alone, it found a lower one in 4 of 7. "], "members": [{"member": "Al", "note": "F* + Al(CH₃)₃ → CH₃* + AlF(CH₃)₂. Al goes to a terminal F of the same Hf atom. The Al–F bond is already made at the path's start, and its forming may have a barrier. In r²SCAN+rVV10 this path's own products lie 0.9 eV above the saddle. No path was converged up to one of its minima, so a higher saddle may lie there. The whole face can rebuild to a lower form. Its starting surface lies 0.2 eV above its lowest form. Its own record lists a doubt. It counts from the gas bound at another site.", "r²SCAN+rVV10": 0.99, "HSE06-D3(BJ)": 1.26, "rev-vdW-DF2": 1.08, "RPBE": 1.0, "ωB97M-V": 1.05}, {"member": "B", "note": "F* + B(CH₃)₃ → CH₃* + BF(CH₃)₂. B goes to a terminal F of the same Hf atom. In r²SCAN+rVV10 this path's own products lie 0.4 eV above the saddle. The whole face can rebuild to a lower form. Its starting surface lies 0.2 eV above its lowest form. Its own record lists a doubt.", "r²SCAN+rVV10": 1.01, "HSE06-D3(BJ)": 1.07, "rev-vdW-DF2": 0.93, "RPBE": 0.54, "ωB97M-V": 0.97}, {"member": "Ga", "note": "F* + Ga(CH₃)₃ → CH₃* + GaF(CH₃)₂. Ga goes to a terminal F of the same Hf atom. The Ga–F bond is already made at the path's start, and its forming may have a barrier. In r²SCAN+rVV10 this path's own products lie 0.8 eV above the saddle. No path was converged up to one of its minima, so a higher saddle may lie there. The whole face can rebuild to a lower form. Its starting surface lies 0.2 eV above its lowest form. Its own record lists a doubt. It counts from the gas bound at another site. ", "r²SCAN+rVV10": 1.37, "HSE06-D3(BJ)": 1.54, "rev-vdW-DF2": 1.28, "RPBE": 0.81, "ωB97M-V": 1.35}, {"member": "In", "note": "F* + In(CH₃)₃ → CH₃* + InF(CH₃)₂. In goes to a bridging F that isn't bonded to that Hf atom. The In–F bond is already made at the path's start, and its forming may have a barrier. In r²SCAN+rVV10 this path's own products lie 1.6 eV above the saddle. No path was converged up to one of its minima, so a higher saddle may lie there. Once the gas had left, the ligand moved to another atom. The whole face can rebuild to a lower form. Its starting surface lies 0.2 eV above its lowest form. Its own record lists a doubt. It counts from the gas bound at another site. ", "r²SCAN+rVV10": 0.95, "HSE06-D3(BJ)": 1.07, "rev-vdW-DF2": 0.82, "RPBE": 0.42, "ωB97M-V": 0.99}], "agreement": {"margin": 0.03, "all methods but RPBE": {"on_each_member's_sign": {"agree": 4, "disagree": 0}, "on_each_pair's_order": {"agree": 4, "disagree": 0, "too_close_to_tell": 2}}, "all methods": {"on_each_member's_sign": {"agree": 4, "disagree": 0}, "on_each_pair's_order": {"agree": 3, "disagree": 1, "too_close_to_tell": 2}}, "HSE06-D3(BJ) against r²SCAN+rVV10": {"on_each_member's_sign": {"agree": 4, "disagree": 0}, "on_each_pair's_order": {"agree": 4, "disagree": 0, "too_close_to_tell": 2}, "mean_difference": 0.155, "mean_absolute_difference_as_percent_of_the_mean_size": 14.4, "mean_absolute_difference_in_changes_between_members_as_percent_of_their_mean_size": 53.1}, "rev-vdW-DF2 against r²SCAN+rVV10": {"on_each_member's_sign": {"agree": 4, "disagree": 0}, "on_each_pair's_order": {"agree": 5, "disagree": 0, "too_close_to_tell": 1}, "mean_difference": -0.0525, "mean_absolute_difference_as_percent_of_the_mean_size": 9.0, "mean_absolute_difference_in_changes_between_members_as_percent_of_their_mean_size": 52.3}, "ωB97M-V against r²SCAN+rVV10": {"on_each_member's_sign": {"agree": 4, "disagree": 0}, "on_each_pair's_order": {"agree": 4, "disagree": 0, "too_close_to_tell": 2}, "mean_difference": 0.01, "mean_absolute_difference_as_percent_of_the_mean_size": 3.7, "mean_absolute_difference_in_changes_between_members_as_percent_of_their_mean_size": 28.1}, "RPBE against r²SCAN+rVV10": {"on_each_member's_sign": {"agree": 4, "disagree": 0}, "on_each_pair's_order": {"agree": 4, "disagree": 1, "too_close_to_tell": 1}, "mean_difference": -0.388, "mean_absolute_difference_as_percent_of_the_mean_size": 36.3, "mean_absolute_difference_in_changes_between_members_as_percent_of_their_mean_size": 138.3}}}, {"quantity": "the largest rise on the whole way from the reactants to the products, any desorption included, in eV", "methods_and_checks": ["A model of a step in thermal atomic layer etching. Materials and reagents are varied systematically, so this pair needn't be a known or workable etch. A star marks what is bound to the surface. Each gas is the one written molecule, though some would condense or form dimers, as those of Al and Ga do strongly. Plane-wave PAW DFT on slabs in the DFT code, with no zero-point terms. A learned potential proposed the structures, r²SCAN+rVV10 converged them, and any other method is a single point on those. This sort missed our check against the temperatures at which chlorosilanes begin to exchange Cl for F on fluoride powders, which tests only an order. Over 14 cases, the path's highest point over the free reagent in r²SCAN+rVV10 put 16 of 22 like pairs (73%) in the measured order, where the mark was 75% and chance gives 50%. No other reagent or sort of surface was tested. Si(CH₃)₄, which doesn't react, lay above SiCl₄ on 5 of the 5 fluorides that have both values, where the mark was 5 of 6. No single step's measured barrier was found. RPBE has no dispersion term, so can put a state that dispersion binds, as it does a large adsorbed molecule, far too high. The methods' agreement is therefore also counted without it. A search with twice the effort and another seed led DFT to a highest saddle or a product over 0.1 eV lower in 8 of 28 repeated cases (by up to 1.19 eV), and to another sort of outcome in 3. On bare oxides alone, it found a lower one in 4 of 7. "], "members": [{"member": "Al", "note": "F* + Al(CH₃)₃ → CH₃* + AlF(CH₃)₂. Al goes to a terminal F of the same Hf atom. The Al–F bond is already made at the path's start, and its forming may have a barrier. In r²SCAN+rVV10 this path's own products lie 0.9 eV above the saddle. No path was converged up to one of its minima, so a higher saddle may lie there. The whole face can rebuild to a lower form. Its starting surface lies 0.2 eV above its lowest form. In r²SCAN+rVV10 it is the leaving molecule's desorption (with any later settling of the surface), after the exchange, from the most strongly bound state that a separate search found, into which no path was calculated. Along the path alone it's 1.91 eV. Its own record lists a doubt.", "r²SCAN+rVV10": 2.39, "HSE06-D3(BJ)": 2.4, "rev-vdW-DF2": 2.02, "RPBE": 1.25, "ωB97M-V": 2.33}, {"member": "B", "note": "F* + B(CH₃)₃ → CH₃* + BF(CH₃)₂. B goes to a terminal F of the same Hf atom. In r²SCAN+rVV10 this path's own products lie 0.4 eV above the saddle. The whole face can rebuild to a lower form. Its starting surface lies 0.2 eV above its lowest form. Its own record lists a doubt.", "r²SCAN+rVV10": 1.4, "HSE06-D3(BJ)": 1.34, "rev-vdW-DF2": 1.16, "RPBE": 1.14, "ωB97M-V": 1.35}, {"member": "Ga", "note": "F* + Ga(CH₃)₃ → CH₃* + GaF(CH₃)₂. Ga goes to a terminal F of the same Hf atom. The Ga–F bond is already made at the path's start, and its forming may have a barrier. In r²SCAN+rVV10 this path's own products lie 0.8 eV above the saddle. No path was converged up to one of its minima, so a higher saddle may lie there. The whole face can rebuild to a lower form. Its starting surface lies 0.2 eV above its lowest form. Its own record lists a doubt. It counts from the gas bound at another site.", "r²SCAN+rVV10": 2.21, "HSE06-D3(BJ)": 2.26, "rev-vdW-DF2": 1.84, "RPBE": 1.18, "ωB97M-V": 2.22}, {"member": "In", "note": "F* + In(CH₃)₃ → CH₃* + InF(CH₃)₂. In goes to a bridging F that isn't bonded to that Hf atom. The In–F bond is already made at the path's start, and its forming may have a barrier. In r²SCAN+rVV10 this path's own products lie 1.6 eV above the saddle. No path was converged up to one of its minima, so a higher saddle may lie there. Once the gas had left, the ligand moved to another atom. The whole face can rebuild to a lower form. Its rise runs up to a product that has a lower form."}], "agreement": {"margin": 0.03, "all methods but RPBE": {"on_each_member's_sign": {"agree": 3, "disagree": 0}, "on_each_pair's_order": {"agree": 3, "disagree": 0}}, "all methods": {"on_each_member's_sign": {"agree": 3, "disagree": 0}, "on_each_pair's_order": {"agree": 3, "disagree": 0}}, "HSE06-D3(BJ) against r²SCAN+rVV10": {"on_each_member's_sign": {"agree": 3, "disagree": 0}, "on_each_pair's_order": {"agree": 3, "disagree": 0}, "mean_difference": 0.0, "mean_absolute_difference_as_percent_of_the_mean_size": 2.0, "mean_absolute_difference_in_changes_between_members_as_percent_of_their_mean_size": 11.1}, "rev-vdW-DF2 against r²SCAN+rVV10": {"on_each_member's_sign": {"agree": 3, "disagree": 0}, "on_each_pair's_order": {"agree": 3, "disagree": 0}, "mean_difference": -0.327, "mean_absolute_difference_as_percent_of_the_mean_size": 16.3, "mean_absolute_difference_in_changes_between_members_as_percent_of_their_mean_size": 13.1}, "ωB97M-V against r²SCAN+rVV10": {"on_each_member's_sign": {"agree": 3, "disagree": 0}, "on_each_pair's_order": {"agree": 3, "disagree": 0}, "mean_difference": -0.0333, "mean_absolute_difference_as_percent_of_the_mean_size": 2.0, "mean_absolute_difference_in_changes_between_members_as_percent_of_their_mean_size": 7.1}, "RPBE against r²SCAN+rVV10": {"on_each_member's_sign": {"agree": 3, "disagree": 0}, "on_each_pair's_order": {"agree": 3, "disagree": 0}, "mean_difference": -0.81, "mean_absolute_difference_as_percent_of_the_mean_size": 40.5, "mean_absolute_difference_in_changes_between_members_as_percent_of_their_mean_size": 88.9}}}, {"quantity": "the saddle's energy from the gas, in eV", "methods_and_checks": ["A model of a step in thermal atomic layer etching. Materials and reagents are varied systematically, so this pair needn't be a known or workable etch. A star marks what is bound to the surface. Each gas is the one written molecule, though some would condense or form dimers, as those of Al and Ga do strongly. Plane-wave PAW DFT on slabs in the DFT code, with no zero-point terms. A learned potential proposed the structures, r²SCAN+rVV10 converged them, and any other method is a single point on those. This sort missed our check against the temperatures at which chlorosilanes begin to exchange Cl for F on fluoride powders, which tests only an order. Over 14 cases, the path's highest point over the free reagent in r²SCAN+rVV10 put 16 of 22 like pairs (73%) in the measured order, where the mark was 75% and chance gives 50%. No other reagent or sort of surface was tested. Si(CH₃)₄, which doesn't react, lay above SiCl₄ on 5 of the 5 fluorides that have both values, where the mark was 5 of 6. No single step's measured barrier was found. RPBE has no dispersion term, so can put a state that dispersion binds, as it does a large adsorbed molecule, far too high. The methods' agreement is therefore also counted without it. A search with twice the effort and another seed led DFT to a highest saddle or a product over 0.1 eV lower in 8 of 28 repeated cases (by up to 1.19 eV), and to another sort of outcome in 3. On bare oxides alone, it found a lower one in 4 of 7. "], "members": [{"member": "Al", "note": "F* + Al(CH₃)₃ → CH₃* + AlF(CH₃)₂. Al goes to a terminal F of the same Hf atom. The Al–F bond is already made at the path's start, and its forming may have a barrier. In r²SCAN+rVV10 this path's own products lie 0.9 eV above the saddle. No path was converged up to one of its minima, so a higher saddle may lie there. The whole face can rebuild to a lower form. Its starting surface lies 0.2 eV above its lowest form. Its own record lists a doubt.", "r²SCAN+rVV10": -0.74, "HSE06-D3(BJ)": -0.59, "rev-vdW-DF2": -0.3, "RPBE": 0.91, "ωB97M-V": -0.71}, {"member": "B", "note": "F* + B(CH₃)₃ → CH₃* + BF(CH₃)₂. B goes to a terminal F of the same Hf atom. In r²SCAN+rVV10 this path's own products lie 0.4 eV above the saddle. The whole face can rebuild to a lower form. Its starting surface lies 0.2 eV above its lowest form. Its own record lists a doubt.", "r²SCAN+rVV10": 0.31, "HSE06-D3(BJ)": 0.38, "rev-vdW-DF2": 0.47, "RPBE": 1.14, "ωB97M-V": 0.29}, {"member": "Ga", "note": "F* + Ga(CH₃)₃ → CH₃* + GaF(CH₃)₂. Ga goes to a terminal F of the same Hf atom. The Ga–F bond is already made at the path's start, and its forming may have a barrier. In r²SCAN+rVV10 this path's own products lie 0.8 eV above the saddle. No path was converged up to one of its minima, so a higher saddle may lie there. The whole face can rebuild to a lower form. Its starting surface lies 0.2 eV above its lowest form. Its own record lists a doubt. ", "r²SCAN+rVV10": 0.1, "HSE06-D3(BJ)": 0.21, "rev-vdW-DF2": 0.34, "RPBE": 1.18, "ωB97M-V": 0.07}, {"member": "In", "note": "F* + In(CH₃)₃ → CH₃* + InF(CH₃)₂. In goes to a bridging F that isn't bonded to that Hf atom. The In–F bond is already made at the path's start, and its forming may have a barrier. In r²SCAN+rVV10 this path's own products lie 1.6 eV above the saddle. No path was converged up to one of its minima, so a higher saddle may lie there. Once the gas had left, the ligand moved to another atom. The whole face can rebuild to a lower form. Its starting surface lies 0.2 eV above its lowest form. Its own record lists a doubt. ", "r²SCAN+rVV10": -0.35, "HSE06-D3(BJ)": -0.31, "rev-vdW-DF2": -0.13, "RPBE": 0.78, "ωB97M-V": -0.32}], "agreement": {"margin": 0.03, "all methods but RPBE": {"on_each_member's_sign": {"agree": 4, "disagree": 0}, "on_each_pair's_order": {"agree": 6, "disagree": 0}}, "all methods": {"on_each_member's_sign": {"agree": 2, "disagree": 2}, "on_each_pair's_order": {"agree": 4, "disagree": 2}}, "HSE06-D3(BJ) against r²SCAN+rVV10": {"on_each_member's_sign": {"agree": 4, "disagree": 0}, "on_each_pair's_order": {"agree": 6, "disagree": 0}, "mean_difference": 0.0925, "mean_absolute_difference_as_percent_of_the_mean_size": 24.7, "mean_absolute_difference_in_changes_between_members_as_percent_of_their_mean_size": 10.3}, "rev-vdW-DF2 against r²SCAN+rVV10": {"on_each_member's_sign": {"agree": 4, "disagree": 0}, "on_each_pair's_order": {"agree": 6, "disagree": 0}, "mean_difference": 0.265, "mean_absolute_difference_as_percent_of_the_mean_size": 70.7, "mean_absolute_difference_in_changes_between_members_as_percent_of_their_mean_size": 23.9}, "ωB97M-V against r²SCAN+rVV10": {"on_each_member's_sign": {"agree": 4, "disagree": 0}, "on_each_pair's_order": {"agree": 6, "disagree": 0}, "mean_difference": 0.0025, "mean_absolute_difference_as_percent_of_the_mean_size": 7.3, "mean_absolute_difference_in_changes_between_members_as_percent_of_their_mean_size": 6.4}, "RPBE against r²SCAN+rVV10": {"on_each_member's_sign": {"agree": 2, "disagree": 2}, "on_each_pair's_order": {"agree": 4, "disagree": 2}, "mean_difference": 1.17, "mean_absolute_difference_as_percent_of_the_mean_size": 312.7, "mean_absolute_difference_in_changes_between_members_as_percent_of_their_mean_size": 69.7}}}, {"quantity": "the adsorption energy, in eV", "methods_and_checks": ["A model of a step in thermal atomic layer etching. Materials and reagents are varied systematically, so this pair needn't be a known or workable etch. A star marks what is bound to the surface. Each gas is the one written molecule, though some would condense or form dimers, as those of Al and Ga do strongly. Plane-wave PAW DFT on slabs in the DFT code, with no zero-point terms. A learned potential proposed the structures, r²SCAN+rVV10 converged them, and any other method is a single point on those. This sort missed our check against the temperatures at which chlorosilanes begin to exchange Cl for F on fluoride powders, which tests only an order. Over 14 cases, the path's highest point over the free reagent in r²SCAN+rVV10 put 16 of 22 like pairs (73%) in the measured order, where the mark was 75% and chance gives 50%. No other reagent or sort of surface was tested. Si(CH₃)₄, which doesn't react, lay above SiCl₄ on 5 of the 5 fluorides that have both values, where the mark was 5 of 6. No single step's measured barrier was found. RPBE has no dispersion term, so can put a state that dispersion binds, as it does a large adsorbed molecule, far too high. The methods' agreement is therefore also counted without it. A search with twice the effort and another seed led DFT to a highest saddle or a product over 0.1 eV lower in 8 of 28 repeated cases (by up to 1.19 eV), and to another sort of outcome in 3. On bare oxides alone, it found a lower one in 4 of 7. "], "members": [{"member": "Al", "note": "F* + Al(CH₃)₃ → CH₃* + AlF(CH₃)₂. The gas is bound as an adduct, by its Al to the surface's O. The whole face can rebuild to a lower form. Its starting surface lies 0.2 eV above its lowest form. Its own record lists a doubt.", "r²SCAN+rVV10": -1.74, "HSE06-D3(BJ)": -1.84, "rev-vdW-DF2": -1.38, "RPBE": -0.09, "ωB97M-V": -1.76}, {"member": "B", "note": "F* + B(CH₃)₃ → CH₃* + BF(CH₃)₂. The gas is bound as an adduct, by its B to the surface's F. The whole face can rebuild to a lower form. Its starting surface lies 0.2 eV above its lowest form. Its own record lists a doubt.", "r²SCAN+rVV10": -0.7, "HSE06-D3(BJ)": -0.69, "rev-vdW-DF2": -0.46, "RPBE": 0.6, "ωB97M-V": -0.68}, {"member": "Ga", "note": "F* + Ga(CH₃)₃ → CH₃* + GaF(CH₃)₂. The gas is bound as an adduct, by its Ga to the surface's O. The whole face can rebuild to a lower form. Its starting surface lies 0.2 eV above its lowest form. Its own record lists a doubt.", "r²SCAN+rVV10": -1.27, "HSE06-D3(BJ)": -1.34, "rev-vdW-DF2": -0.93, "RPBE": 0.37, "ωB97M-V": -1.28}, {"member": "In", "note": "F* + In(CH₃)₃ → CH₃* + InF(CH₃)₂. The gas is bound as an adduct, by its In to the surface's O. Once the gas had left, the ligand moved to another atom. The whole face can rebuild to a lower form. Its starting surface lies 0.2 eV above its lowest form. Its own record lists a doubt.", "r²SCAN+rVV10": -1.3, "HSE06-D3(BJ)": -1.38, "rev-vdW-DF2": -0.95, "RPBE": 0.36, "ωB97M-V": -1.31}], "agreement": {"margin": 0.03, "all methods but RPBE": {"on_each_member's_sign": {"agree": 4, "disagree": 0}, "on_each_pair's_order": {"agree": 5, "disagree": 0, "too_close_to_tell": 1}}, "all methods": {"on_each_member's_sign": {"agree": 1, "disagree": 3}, "on_each_pair's_order": {"agree": 5, "disagree": 0, "too_close_to_tell": 1}}, "HSE06-D3(BJ) against r²SCAN+rVV10": {"on_each_member's_sign": {"agree": 4, "disagree": 0}, "on_each_pair's_order": {"agree": 5, "disagree": 0, "too_close_to_tell": 1}, "mean_difference": -0.06, "mean_absolute_difference_as_percent_of_the_mean_size": 5.2, "mean_absolute_difference_in_changes_between_members_as_percent_of_their_mean_size": 10.8}, "rev-vdW-DF2 against r²SCAN+rVV10": {"on_each_member's_sign": {"agree": 4, "disagree": 0}, "on_each_pair's_order": {"agree": 5, "disagree": 0, "too_close_to_tell": 1}, "mean_difference": 0.323, "mean_absolute_difference_as_percent_of_the_mean_size": 25.7, "mean_absolute_difference_in_changes_between_members_as_percent_of_their_mean_size": 11.7}, "ωB97M-V against r²SCAN+rVV10": {"on_each_member's_sign": {"agree": 4, "disagree": 0}, "on_each_pair's_order": {"agree": 5, "disagree": 0, "too_close_to_tell": 1}, "mean_difference": -0.005, "mean_absolute_difference_as_percent_of_the_mean_size": 1.2, "mean_absolute_difference_in_changes_between_members_as_percent_of_their_mean_size": 3.8}, "RPBE against r²SCAN+rVV10": {"on_each_member's_sign": {"agree": 1, "disagree": 3}, "on_each_pair's_order": {"agree": 5, "disagree": 0, "too_close_to_tell": 1}, "mean_difference": 1.56, "mean_absolute_difference_as_percent_of_the_mean_size": 124.8, "mean_absolute_difference_in_changes_between_members_as_percent_of_their_mean_size": 34.6}}}, {"quantity": "the reaction energy, in eV", "methods_and_checks": ["A model of a step in thermal atomic layer etching. Materials and reagents are varied systematically, so this pair needn't be a known or workable etch. A star marks what is bound to the surface. Each gas is the one written molecule, though some would condense or form dimers, as those of Al and Ga do strongly. Plane-wave PAW DFT on slabs in the DFT code, with no zero-point terms. A learned potential proposed the structures, r²SCAN+rVV10 converged them, and any other method is a single point on those. This sort missed our check against the temperatures at which chlorosilanes begin to exchange Cl for F on fluoride powders, which tests only an order. Over 14 cases, the path's highest point over the free reagent in r²SCAN+rVV10 put 16 of 22 like pairs (73%) in the measured order, where the mark was 75% and chance gives 50%. No other reagent or sort of surface was tested. Si(CH₃)₄, which doesn't react, lay above SiCl₄ on 5 of the 5 fluorides that have both values, where the mark was 5 of 6. No single step's measured barrier was found. RPBE has no dispersion term, so can put a state that dispersion binds, as it does a large adsorbed molecule, far too high. The methods' agreement is therefore also counted without it. A search with twice the effort and another seed led DFT to a highest saddle or a product over 0.1 eV lower in 8 of 28 repeated cases (by up to 1.19 eV), and to another sort of outcome in 3. On bare oxides alone, it found a lower one in 4 of 7. "], "members": [{"member": "Al", "note": "F* + Al(CH₃)₃ → CH₃* + AlF(CH₃)₂. The whole face can rebuild to a lower form. The surfaces before and after are each in the lowest form that was found with the ligand on that atom, and not the path's own. Any moves count from a rebuilt surface, 0.21 eV below the prepared one in r²SCAN+rVV10, in which the Hf atom has 5 F and 1 O as neighbours. An O and an F beside that atom have traded sites. Its own record lists a doubt.", "r²SCAN+rVV10": 0.22, "rev-vdW-DF2": 0.22, "RPBE": 0.3, "HSE06-D3(BJ)": 0.2, "ωB97M-V": 0.18}, {"member": "B", "note": "F* + B(CH₃)₃ → CH₃* + BF(CH₃)₂. The whole face can rebuild to a lower form. The surfaces before and after are each in the lowest form that was found with the ligand on that atom, and not the path's own. Any moves count from a rebuilt surface, 0.21 eV below the prepared one in r²SCAN+rVV10, in which the Hf atom has 5 F and 1 O as neighbours. An O and an F beside that atom have traded sites. Its own record lists a doubt.", "r²SCAN+rVV10": 0.74, "rev-vdW-DF2": 0.75, "RPBE": 0.79, "HSE06-D3(BJ)": 0.69, "ωB97M-V": 0.69}, {"member": "Ga", "note": "F* + Ga(CH₃)₃ → CH₃* + GaF(CH₃)₂. The whole face can rebuild to a lower form. The surfaces before and after are each in the lowest form that was found with the ligand on that atom, and not the path's own. Any moves count from a rebuilt surface, 0.21 eV below the prepared one in r²SCAN+rVV10, in which the Hf atom has 5 F and 1 O as neighbours. An O and an F beside that atom have traded sites. Its own record lists a doubt.", "r²SCAN+rVV10": 0.98, "rev-vdW-DF2": 0.96, "RPBE": 1.01, "HSE06-D3(BJ)": 0.96, "ωB97M-V": 0.97}, {"member": "In", "note": "F* + In(CH₃)₃ → CH₃* + InF(CH₃)₂. The whole face can rebuild to a lower form. The surfaces before and after are each in the lowest form that was found with the ligand on that atom, and not the path's own. Any moves count from a rebuilt surface, 0.21 eV below the prepared one in r²SCAN+rVV10, in which the Hf atom has 5 F and 1 O as neighbours. An O and an F beside that atom have traded sites. Its own record lists a doubt.", "r²SCAN+rVV10": 1.01, "rev-vdW-DF2": 0.99, "RPBE": 1.03, "HSE06-D3(BJ)": 1.03, "ωB97M-V": 1.05}], "agreement": {"margin": 0.03, "all methods but RPBE": {"on_each_member's_sign": {"agree": 4, "disagree": 0}, "on_each_pair's_order": {"agree": 5, "disagree": 0, "too_close_to_tell": 1}}, "all methods": {"on_each_member's_sign": {"agree": 4, "disagree": 0}, "on_each_pair's_order": {"agree": 5, "disagree": 0, "too_close_to_tell": 1}}, "rev-vdW-DF2 against r²SCAN+rVV10": {"on_each_member's_sign": {"agree": 4, "disagree": 0}, "on_each_pair's_order": {"agree": 5, "disagree": 0, "too_close_to_tell": 1}, "mean_difference": -0.0075, "mean_absolute_difference_as_percent_of_the_mean_size": 1.7, "mean_absolute_difference_in_changes_between_members_as_percent_of_their_mean_size": 4.2}, "HSE06-D3(BJ) against r²SCAN+rVV10": {"on_each_member's_sign": {"agree": 4, "disagree": 0}, "on_each_pair's_order": {"agree": 5, "disagree": 0, "too_close_to_tell": 1}, "mean_difference": -0.0175, "mean_absolute_difference_as_percent_of_the_mean_size": 3.7, "mean_absolute_difference_in_changes_between_members_as_percent_of_their_mean_size": 8.0}, "ωB97M-V against r²SCAN+rVV10": {"on_each_member's_sign": {"agree": 4, "disagree": 0}, "on_each_pair's_order": {"agree": 5, "disagree": 0, "too_close_to_tell": 1}, "mean_difference": -0.015, "mean_absolute_difference_as_percent_of_the_mean_size": 4.7, "mean_absolute_difference_in_changes_between_members_as_percent_of_their_mean_size": 11.5}, "RPBE against r²SCAN+rVV10": {"on_each_member's_sign": {"agree": 4, "disagree": 0}, "on_each_pair's_order": {"agree": 5, "disagree": 0, "too_close_to_tell": 1}, "mean_difference": 0.045, "mean_absolute_difference_as_percent_of_the_mean_size": 6.1, "mean_absolute_difference_in_changes_between_members_as_percent_of_their_mean_size": 7.7}}}]}